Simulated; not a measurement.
{"formula": "Ge", "space_group": "Fd-3m", "property": "point defect", "of": {"defect": "interstitial Ge"}, "method": {"name": "HSE06 supercell at one k-point, with the atoms held where r²SCAN left them after a search in PBEsol, and corrected for its size", "program": "VASP 6.6.1, with our DFT code for the band gap and the permittivities, and pydefect 0.10.1 for the correction", "known_error": "This sort of defect wasn't checked systematically, but donors' levels deeper than 0.1 eV were 0.3 eV from measured ones on average, and anion vacancies' 0.5 eV."}, "notes": ["Only its likeliest places were calculated, so a lower one may have been missed. Only the nearest neighbours are listed, so longer bonds may be left out."], "caution": "Some of these results are doubtful; see the notes after them.", "structure": {"origin_choice": 2, "cell": {"a": 15.249}, "sites": [["Ge", "8a", 0.125, 0.125, 0.125], ["Ge", "32e", 0.2169, 0.2169, 0.2169], ["Ge", "96g", 0.0674, 0.0674, 0.3704]], "relaxed_in": "r²SCAN", "starting_structure": "a calculated one from the Materials Project"}, "values": {"host_band_gap_eV": 1.42, "stable_charges": [2, 0], "further_charges_may_be_stable": true, "transition_levels": [{"charges": "+2/0", "above_valence_band_eV": 1.18, "below_conduction_band_eV": 0.24}]}, "ground_state": {"method": "r²SCAN", "program": "our DFT code", "energy_above_hull_meV_per_atom": 45, "magnetic_order": "none"}, "notes_on_the_results": {"notes": ["Charges from +4 to 0 were calculated, in a supercell of 68 atoms whose images lie 10.8 Å apart. There, at one mean-value k-point, away from Γ, VASP relaxed 19 defect structures with PBEsol, and then, with r²SCAN, the best at each charge that the defect held. A relaxation stops, often at its first step in the second functional, once it is predicted to gain under 4 meV more in the first or 8 meV in the second, and that gain is counted. One that runs out of steps may have up to 50 meV left. The size correction (after Kumagai and Oba) uses a static permittivity of 11.6.", "VASP then ran HSE06 on three of the defect's structures and on the perfect cell, with the atoms held. Those are the states that were stable in r²SCAN or might become so, and the hybrid hasn't tested any other charge. The valence-band top is the perfect cell's highest level, moved by r²SCAN's step from its k-point to the true top, and the gap of 1.4 eV is HSE06's by our DFT code.", "As the Fermi level rises through the gap, the defect's charge goes from +2 to 0. (+2/0) lies 1.18 eV above the valence-band top and 0.24 eV below the conduction-band bottom. It takes more than one electron at once, but there the charge +1 lies 0.01 eV higher, so near that a negative U isn't shown. No negative state was found to be stable in the gap.", "Counting from the valence-band top, the study from r²SCAN's energies, in the same gap, has (+2/0) at 1.08 eV.", "At a charge of +2, it has 6 Ge at 2.74 to 2.86 Å. At a charge of 0, it has 4 Ge at 2.44 to 2.70 Å, and one Ge atom has moved 1.6 Å away from it.", "No run was made at a negative charge, since the search stops where PBEsol shows no level of the defect's own for more electrons, so such a state isn't ruled out.", "The remaining notes are on the crystal's structure and ground state.", "Another structure of this formula, a measured one (COD 9011999) in space group Fd-3m too but with its atoms arranged differently, lies 44 meV per atom below the crystal.", "At its size, the gap in r²SCAN is typically 20 to 40% too narrow, by our tests, and can be under half the real one."]}, "run_times": {"this_property": ["Our DFT code, r²SCAN single point (34 atoms, 16 k-points): 17 s on 4 vCPUs (AMD EPYC).", "Our DFT code, HSE06 single point with band energies (34 atoms, 16 k-points, bands at 1 k-point): 1.9 min on 32 vCPUs (AMD EPYC).", "Our DFT code, r²SCAN single point with band energies (34 atoms, 3×3×3 k-mesh, bands at 4 k-points): 10 s on 16 vCPUs (AMD EPYC).", "Our DFT code, r²SCAN DFPT Γ-point phonons, permittivity and Born charges with their ground state (34 atoms, 3×3×3 k-mesh, 4×4×4 k-mesh for the density and further k-points of its own for the field's response): 4.8 min on 16 vCPUs (AMD EPYC).", "pydefect, finite-size charge corrections, 17 runs: 2 to 3 s each on 4 vCPUs (AMD EPYC), summing to 47 s.", "Its runs, timed or not, include those on the perfect crystal, and the semilocal search for the defect's structures."]}}